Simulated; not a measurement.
{"material": "amorphous Si₅₁B₂₅Zr₂₄ oxynitride with 24% N", "nominal_atomic_percent": {"B": 9.35, "N": 15.03, "O": 47.58, "Si": 19.07, "Zr": 8.97}, "how_its_cells_were_made": "The learned potential PET-MAD-S 1.6 cooled 6 melts of about 98 atoms (starting temperature 4100 to 4400 K) at 110 to 120 K/ps, with its pressure corrected to DFT's, to 45% of their starting temperature, and then to 300 K in a few ps. VASP, in r²SCAN+rVV10 without spin, then relaxed each glass's atoms and volume at 0 K. Springs kept the hot anions from pairing. So fast a quench leaves more disorder than a real glass has, and the composition may really crystallise or unmix.", "caution": "Some of these results are doubtful; see the notes after them.", "cell": "Number 3 of 6. One cell's values scatter about the glass's.", "atoms_in_the_cell": {"B": 9, "N": 15, "O": 47, "Si": 19, "Zr": 9}, "structure": {"method": "A learned potential's quench, last relaxed in r²SCAN+rVV10 by our DFT code.", "cubic_cell_side_angstrom": 10.551, "positions_angstrom": {"B": [[2.97, 1.93, 3.31], [1.76, 5.62, 0.3], [6.89, 1.42, 4.66], [1.58, 4.18, 3.02], [8.98, 2.64, 9.65], [6.05, 0.0, 6.42], [4.68, 8.12, 1.35], [8.85, 5.94, 4.79], [5.17, 0.05, 9.79]], "N": [[8.32, 4.74, 4.27], [2.02, 2.74, 2.59], [5.32, 6.86, 1.46], [4.59, 1.15, 0.06], [9.07, 9.06, 5.38], [8.82, 1.72, 8.75], [0.05, 4.38, 2.53], [7.97, 0.12, 2.09], [5.17, 4.2, 0.4], [9.0, 9.77, 9.12], [2.78, 5.7, 9.9], [3.67, 8.42, 6.7], [5.21, 9.48, 1.6], [10.2, 6.32, 5.16], [6.18, 9.13, 5.74]], "O": [[7.58, 8.46, 0.71], [5.87, 1.16, 5.5], [10.43, 0.61, 1.05], [10.18, 8.81, 2.04], [7.7, 5.33, 1.28], [7.79, 6.86, 5.12], [4.08, 1.32, 2.74], [10.28, 0.26, 3.71], [1.07, 2.12, 9.61], [7.08, 8.01, 8.7], [3.88, 4.05, 8.5], [4.98, 6.87, 4.68], [0.91, 6.59, 0.8], [6.64, 2.12, 3.5], [9.29, 3.43, 0.06], [4.73, 0.28, 7.17], [1.65, 4.29, 4.53], [8.13, 0.93, 4.91], [10.41, 5.15, 9.02], [10.1, 2.82, 4.8], [9.13, 7.06, 9.93], [2.54, 10.37, 1.36], [0.99, 9.19, 9.81], [5.89, 2.55, 8.84], [5.46, 6.1, 9.26], [0.77, 4.2, 6.83], [5.46, 3.84, 5.98], [5.86, 6.6, 6.82], [7.18, 0.24, 7.21], [2.59, 2.5, 7.28], [3.29, 7.91, 1.48], [1.01, 8.64, 5.99], [7.93, 5.62, 8.09], [2.48, 5.17, 2.5], [8.96, 2.53, 2.49], [2.16, 10.42, 7.87], [5.55, 4.93, 3.02], [2.12, 6.3, 6.2], [7.2, 8.51, 3.3], [6.91, 2.32, 0.85], [4.35, 9.59, 9.27], [1.17, 4.32, 0.29], [9.85, 7.4, 7.5], [10.5, 0.71, 6.37], [2.78, 1.71, 4.66], [6.53, 0.04, 9.66], [2.65, 7.81, 4.11]], "Si": [[2.39, 7.85, 5.7], [0.99, 5.29, 5.63], [9.46, 3.65, 3.61], [5.59, 2.58, 10.47], [4.06, 0.31, 1.48], [8.22, 8.46, 9.79], [9.39, 6.25, 8.5], [3.61, 9.77, 7.81], [7.56, 1.76, 2.2], [10.14, 7.88, 5.98], [5.12, 7.86, 6.01], [7.81, 0.35, 8.67], [7.54, 8.52, 4.88], [6.59, 6.56, 8.26], [4.31, 5.07, 9.73], [6.92, 9.32, 1.91], [6.07, 5.34, 1.45], [9.68, 10.33, 2.24], [9.53, 0.17, 5.17]], "Zr": [[6.3, 5.16, 4.87], [4.68, 2.52, 7.23], [1.25, 2.3, 5.74], [1.41, 8.73, 1.05], [0.38, 0.23, 8.85], [3.77, 6.5, 2.98], [1.74, 3.95, 8.74], [9.71, 5.36, 0.8], [0.6, 2.5, 1.19]]}}, "density": {"method": "The volume that VASP's r²SCAN+rVV10 gave after the learned potential's quench.", "known_error": "It was 4% from the measured density (root mean square) in 45 oxide glasses and dense films.", "g_per_cm3": 3.41}, "thermal_conductivity": {"method": "Calculated by the harmonic theory of Allen and Feldman, in r²SCAN+rVV10 without spin, by our plane-wave PAW DFT code. That relaxed the cell's atoms again at its volume, to 0.003 eV/Å, and found its force constants by perturbation theory, at 500 eV and Γ. They were interpolated to 4×4×4 wavevectors, with the long-ranged forces of the Born charges. A mode's diffusivity sums its couplings to the others by the heat flux, and we gave that sum's delta function a Gaussian's standard deviation of 1.6 meV, which is four spacings of the lower half of the modes. The modes have Bose–Einstein statistics, and the structure is frozen at every temperature. Anharmonicity, the long free paths of sound waves, any electrons' heat and a film's interfaces are left out.", "known_error": "It usually reads low, and it failed its check on films. For about 55 bulk oxide glasses at room temperature, it gave a median 0.8 of the measured value, and 0.65 to 1.1 for eight in ten. About a quarter of those were measured as diffusivities, which we multiplied by our own heat capacities. For 19 oxide and nitride films the median was 0.8 too, but that range was 0.5 to 1.6, and it predicted the changes between one laboratory's films no better than assuming none. In–Zn and In–Ga–Zn oxides read 0.45 to 0.75, and no oxide of Hf or Zr could be checked. Other temperatures are nearly unchecked, and the cold values can be much lower still, as Si₃N₄'s was at 100 K.", "at_300_k_w_per_m_k": 0.937, "along_x_y_and_z_at_300_k_w_per_m_k": [0.989, 0.89, 0.932], "by_temperature_w_per_m_k": {"100 K": 0.439, "150 K": 0.629, "200 K": 0.764, "250 K": 0.863, "300 K": 0.937, "400 K": 1.04, "500 K": 1.1, "600 K": 1.14}}, "dielectric_response": {"method": "Perturbation theory in r²SCAN+rVV10 by our DFT code, on a shifted 2×2×2 mesh, with the ions' part from the harmonic modes at Γ. One soft mode can dominate that part in a cell.", "known_error": "These weren't themselves checked against measurements. In 356 oxide cells both constants were a median 2% above those of a method in VASP, whose static constant erred by about 25% against measured oxides. That one was 1.6 to 1.8 times too high for five of nine films with much La or Zr, and only 0.4 to 0.6 of the four highest measured constants, those of Nb₂O₅, SrTa₂O₆, LaLuO₃ and a bismuth borate.", "electronic_dielectric_constant": 3.41, "static_dielectric_constant": 9.47, "mean_born_charges_e": {"B": 2.3, "N": -2.25, "O": -2.02, "Si": 3.45, "Zr": 4.69}}, "notes_on_the_results": {"caution": ["In this cell, as last relaxed in r²SCAN+rVV10 by our DFT code, boron has only two neighbours within 2 Å at 1 of 9 sites. The learned potential's fast quench often leaves such atoms, which a real glass needn't have. In r²SCAN+rVV10, cells with them typically have a harmonic mode at 1,800 to 2,100 cm⁻¹, which cells without them lack."]}, "run_times": ["r²SCAN+rVV10 relaxation, perturbation theory with a field and Allen–Feldman sums in our DFT code (99 atoms): 494 s on 16 vCPUs (AMD EPYC)."]}